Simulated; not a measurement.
{"defect": "a vacancy of O", "place": "8.1 Å from the electrode's outer plane at interface 1, in the amorphous SiO₂", "stack": "amorphous SiO₂ between Mo(110) electrodes with 1.8 more O per nm²", "series": ["A vacancy of O, in a stack of amorphous SiO₂ between Mo(110) electrodes with 1.8 more O per nm², by its depth"], "model": "The clean cell has 210 atoms and an area of 112 Å², with sides of 10.3 and 10.9 Å. It repeats the electrode and the oxide with no vacuum, so it's a shorted capacitor with two interfaces, whose outer planes of metal are 19.5 Å apart. The electrode is 5 atomic planes of bcc Mo(110). It has r²SCAN's lattice. The oxide has 2 O atoms beyond its formula for each interface. The learned potential PET-MAD melted the oxide and cooled it over 19 ps to its bulk's density, with springs that kept the electrode whole, the silica fully bonded and the layers from mixing. r²SCAN took the lowest of 2 such stacks, tried 14 local disturbances on it (none of the last round lowered it by over 0.06 eV), and relaxed its atoms and period. It is one model, and a real interface has many structures. A barrier comes from a straight line through the oxide's inner potentials, extended towards the metal, though in a glass they can bend. ", "method": "Plane-wave PAW DFT, with waves that fade out about a cutoff of 510 eV and end at 561, a shifted 2×2×1 k-mesh and 0.2 eV of Gaussian smearing, extrapolated to none. The meta-GGA r²SCAN and the screened hybrid HSE06 each relaxed all the atoms, and the meta-GGA LAK is a single point on r²SCAN's structures. Each functional's last run had a search for lower electronic states, and a free spin unless a note says otherwise. A hybrid gives the oxide the widest gap of these, and is the least suited to the metal. The learned potential PET-MAD relaxed 15 starts at this site. r²SCAN relaxed 4 of the resulting forms and the unrelaxed site, and then the lowest with its ions moved as for a higher and a lower charge. HSE06 began from r²SCAN's lowest, from any near rival of another charge, from the unrelaxed site, and with those moves if a level lay near the Fermi level. Before r²SCAN's lowest form was chosen, another learned potential relaxed 64 distortions of the best so far, which gave no new form to try. The lattice is the clean stack's. Every formation energy includes r²SCAN's step to a 4×4×1 mesh, which is +0.00 eV. The oxide's band edges are its bulk's in the same functional, lined up by the potential at its inner atoms. A glass's lie in the tails of its bands. The cell is neutral, so any charge on the defect comes from the electrodes, whose Fermi level sets it. Every value is for this cell's 8.9 × 10¹³ defects per cm², with no correction to a lone defect. Inside the oxide that density favours smaller charges, lowers a positive defect's levels and raises a negative one's. No value has vibrations or temperature.", "known_errors": "Against 10 measured barriers for electrons, in stacks with stoichiometric interfaces, HSE06 was 1.34 eV off on average (42% of their size), mostly too low. That failed our check, as it did no better between like cases than predicting no change. Against 8 measured barriers for electrons, in stacks with oxidised interfaces, HSE06 was 0.80 eV off on average (25% of their size), mostly too low. That failed our check, as it did no better between like cases than predicting no change. A defect's shift of the barrier had the measured sign in 9 of 9 cases in HSE06, as a median over sites, though 7 of those medians were under 0.1 eV. No formation energy or size of a shift was checked. Where this model's barriers differ from a real gate's, a defect inside the oxide can take another charge there, and its energy differs by about its charge times that. In r²SCAN, doubling the cell's area (at one k-point) lowered the formation energies of charged defects inside the oxide by 0.07 to 0.21 eV in HfO₂ (four cases, averaging 3.5% of their mean size) and by 0.4 to 0.5 eV in SiO₂ (three, 23%). It moved two in amorphous Al₂O₃ by −0.1 and +0.7 eV, the second of which had rebuilt the small cell's glass, and two at an interface by up to 0.06 eV. A harder search, from other random starts, agreed within 0.02 eV in 22 of 23 sampled cases, and lowered one O vacancy in a glass by 1.4 eV (23%). Both used only PET-MAD. Further starts from another learned potential lowered 5 of 50 cases by over 0.1 eV, by a median of 0.4 eV (19%) and up to 4.8, and the method says whether this case had those. No search annealed, so a lower form can still be missed, above all in a glass.", "conventions": "A formation energy exchanges atoms with O₂ molecules. Edges and peaks count from the Fermi level, and the near atoms' places from the defect, with z rising through the oxide from interface 1 to 2. The barrier runs from the Fermi level to the oxide's conduction edge, and HSE06's is for its own relaxed stack. The bands' shift fades towards a far electrode because the two are shorted. A peak is one in the density of Kohn–Sham states on the oxide's atoms near the defect, between −5 and +2.8 eV, and isn't a charge transition level. An orbital of both spins that lay wholly on those atoms would count as two states. The defect's charge state counts from the clean site, and is inferred from the count of electrons, the spin and the electrode's gain of Bader electrons, where those agree. Other charge states are given if they were found within 0.7 eV in r²SCAN, or 0.35 in HSE06. The electrode's gain is a tenth to four fifths of the charge, since the oxide's polarisation offsets part of it, and its outer layer can take part. The energy of moving this site's O atom elsewhere is the vacancy's formation energy plus that of the O in its new place, in a separate cell with r²SCAN's structure, so the two don't interact. A negative scavenging energy means that the electrode's interior would take it. An O that is added at the interface often takes another's site and pushes that one along it or into the oxide, so its energy depends on this model's structure.", "the_site_in_the_clean_stack_in_r²SCAN": [{"atom": "O136", "bonds_angstrom": ["Si 1.60", "Si 1.62"], "bader_charge": -1.68}], "formation_energy_eV": {"HSE06": 5.49, "LAK": 5.33, "r²SCAN": 5.58}, "inferred_charge_state": {"HSE06": "0", "LAK": "0", "r²SCAN": "0"}, "scavenging_energies_eV": {"between the electrode's inner atoms": {"HSE06": 4.88, "LAK": 4.31, "r²SCAN": 4.61}}, "moving_its_O_to_the_nearer_interface_eV": {"HSE06": 1.52, "LAK": 1.27, "r²SCAN": 1.45}, "electron_barrier_of_the_clean_interface_eV": {"HSE06": 2.97, "LAK": 2.46, "r²SCAN": 2.7}, "agreement_of_the_functionals": {"formation_energy": "the same sign in all, with a spread of 0.25 eV, or 5% of its mean size"}, "relaxed_structure": {"HSE06": {"bonds_angstrom": {"Si123": {"O205": 1.62, "O142": 1.62, "O93": 1.63, "Si184": 2.44}, "Si184": {"O153": 1.64, "O192": 1.64, "O181": 1.65, "Si123": 2.44}}, "distances_across_the_vacancy_angstrom": {"Si123–Si184": {"now": 2.44, "clean": 3.12}}, "new_bonds_between_host_atoms_angstrom": {"Si123–Si184": 2.44}, "largest_move_of_a_host_atom_angstrom": {"within 5 Å": 0.44, "beyond": 0.27}, "near_atoms_angstrom": {"Si184": [0.01, -0.73, -1.06], "Si123": [-0.81, 0.5, 0.89], "O192": [1.57, -0.6, -1.56], "O142": [-0.46, -0.11, 2.34], "O153": [-0.85, -0.02, -2.26], "O93": [-0.52, 2.1, 1.1], "O181": [-0.37, -2.31, -0.82], "O205": [-2.41, 0.43, 0.7], "O99": [1.86, 2.16, 0.25], "Si98": [0.82, 2.96, 1.23], "O166": [2.01, -1.29, 2.61], "O155": [2.48, -2.53, 0.44], "Si144": [2.32, 0.23, -2.75], "Si133": [-0.4, 0.97, -3.49], "O132": [0.15, -3.11, 2.0], "Si81": [1.72, -2.68, 1.9], "O120": [2.87, 1.63, -2.14]}}, "r²SCAN": {"bonds_angstrom": {"Si123": {"O205": 1.62, "O142": 1.62, "O93": 1.64, "Si184": 2.43}, "Si184": {"O192": 1.64, "O181": 1.65, "O153": 1.65, "Si123": 2.43}}, "distances_across_the_vacancy_angstrom": {"Si123–Si184": {"now": 2.43, "clean": 3.1}}, "new_bonds_between_host_atoms_angstrom": {"Si123–Si184": 2.43}, "largest_move_of_a_host_atom_angstrom": {"within 5 Å": 0.46, "beyond": 0.22}}}, "electrons": {"HSE06": {"oxide_edges_nearest_the_defect_in_the_clean_stack_eV": {"valence": -4.58, "conduction": 2.89}, "those_edges_as_the_layer_of_defects_shifts_them_eV": {"valence": -4.57, "conduction": 2.9}, "peaks_that_it_adds_in_that_gap": [{"eV": -3.86, "state": "filled", "states_on_the_near_atoms": 1.8, "mostly_on": ["Si123", "Si184", "O153"]}], "bader_electrons_gained_by_the_electrode": 0.01, "bader_charges": {"Si123": 2.46, "Si184": 2.58}, "their_changes_from_the_clean_stack": {"Si123": -0.88, "Si184": -0.75}, "spin_on_the_near_atoms_muB": 0.0, "shift_of_the_oxide's_bands_eV_by_distance_from_that_interface": {"4 Å": 0.01, "7 Å": 0.02, "11 Å": 0.0, "14 Å": 0.01, "16 Å": 0.02}}, "LAK": {"oxide_edges_nearest_the_defect_in_the_clean_stack_eV": {"valence": -3.82, "conduction": 2.4}, "those_edges_as_the_layer_of_defects_shifts_them_eV": {"valence": -3.79, "conduction": 2.43}, "peaks_that_it_adds_in_that_gap": [{"eV": -3.43, "state": "filled", "states_on_the_near_atoms": 2.0, "mostly_on": ["Si123", "Si184", "O153", "O155"]}], "bader_electrons_gained_by_the_electrode": 0.02, "bader_charges": {"Si123": 2.49, "Si184": 2.61}, "their_changes_from_the_clean_stack": {"Si123": -0.91, "Si184": -0.77}, "spin_on_the_near_atoms_muB": 0.0, "shift_of_the_oxide's_bands_eV_by_distance_from_that_interface": {"4 Å": 0.02, "7 Å": 0.04, "11 Å": 0.01, "14 Å": 0.03, "16 Å": 0.01}}, "r²SCAN": {"oxide_edges_nearest_the_defect_in_the_clean_stack_eV": {"valence": -3.72, "conduction": 2.65}, "those_edges_as_the_layer_of_defects_shifts_them_eV": {"valence": -3.69, "conduction": 2.67}, "peaks_that_it_adds_in_that_gap": [{"eV": -3.23, "state": "filled", "states_on_the_near_atoms": 1.6, "mostly_on": ["Si123", "Si184", "O153"]}], "bader_electrons_gained_by_the_electrode": 0.01, "bader_charges": {"Si123": 2.48, "Si184": 2.58}, "their_changes_from_the_clean_stack": {"Si123": -0.89, "Si184": -0.77}, "spin_on_the_near_atoms_muB": 0.0, "shift_of_the_oxide's_bands_eV_by_distance_from_that_interface": {"4 Å": 0.02, "7 Å": 0.04, "11 Å": 0.01, "14 Å": 0.02, "16 Å": 0.01}}}, "run_times": ["search of the defect's forms with the learned potential PET-MAD, 3 runs (209 to 211 atoms): 141 to 293 s each on 16 vCPUs (AMD EPYC, Intel Xeon).", "relaxation with r²SCAN, 23 runs (209 to 211 atoms): 91 to 689 s each on 16 vCPUs (AMD EPYC, Intel Xeon).", "single point with r²SCAN, 8 runs (209 to 211 atoms): 235 to 771 s each on 16 vCPUs (AMD EPYC).", "relaxations with a learned potential, and not DFT, 3 runs (209 to 211 atoms): 9 to 12 s each on one shared H100.", "single point with HSE06, 3 runs (210 to 211 atoms): 164 to 191 s each on one H200.", "relaxation with HSE06, 3 runs (209 to 210 atoms): 32 to 43 s each on one H100.", "relaxation with HSE06 (209 atoms): 53 s on one H200.", "single point with HSE06, 2 runs (209 to 211 atoms): 202 to 387 s each on one H100.", "single point with LAK, 4 runs (209 to 211 atoms): 1,260 to 1,792 s each on 16 vCPUs (AMD EPYC, Intel Xeon).", "survey of an interstitial's places with the learned potential PET-MAD, 2 runs (211 atoms): 78 to 143 s each on 16 vCPUs (AMD EPYC, Intel Xeon).", "single point with PBEsol, 3 runs (210 to 211 atoms): 340 to 448 s each on 16 vCPUs (AMD EPYC)."]}